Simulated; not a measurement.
{"formula": "K2CeTbTe4", "space_group": "P2/m", "property": "effective masses", "method": {"name": "r²SCAN+rVV10 without spin–orbit coupling or phonons, as the bare bands' conductivity masses, averaged over each edge's carriers at 300 K", "program": "Our DFT code and BoltzTraP2 26.3.1"}, "notes": ["A carrier's mass is the harmonic mean over directions.", "The distance to the next band is the least at one k-point, among the states within 0.1 eV of the edge.", "Spin–orbit coupling on its heavy atoms can change the masses markedly.", "Real 4f levels, which are left out, can lie within the gap, and then take the place of a band edge.", "The moments are held in their order, which a real crystal may have lost at 300 K. Another order, even of nearly the same energy, can halve or double a heavy mass.", "Values are capped at 50 mₑ. A heavier mass is only rough, and the interpolation's noise can make it far too light.", "The remaining notes are on the crystal's structure and ground state.", "Tb is calculated as trivalent, with its 4f electrons held in the core, so their moment and levels are left out. Its PAW file is pslibrary's, regenerated with an added f projector that was set by agreement with VASP.", "r²SCAN leaves the 4f electron of trivalent Ce at the Fermi level, which can make an insulator a metal. A partly filled 4f shell has several states in r²SCAN, and a calculation can end in one that is up to 0.1 eV per atom above the lowest.", "The ground state's values with spin–orbit coupling are our DFT code's without it, plus the changes that VASP finds in r²SCAN, since our DFT code can't add it with our PAW files that hold 4f electrons in the core.", "r²SCAN+rVV10 can choose the wrong magnetic order, or give one to a crystal that really has none."], "caution": "Some of these results are doubtful; see the notes after them.", "values": {"electron_mass_mₑ": 11, "electron_masses_by_direction_mₑ": {"along a": 7.1, "along b": 9.2, "normal to the ab plane": 28}, "electron_density_of_states_mass_mₑ": 9.6, "effective_density_of_conduction_states_at_300_K_per_cm3": 7.5e+20, "distance_to_the_next_conduction_band_of_its_spin_eV": 0.0, "hole_mass_mₑ": "over 50", "hole_masses_by_direction_mₑ": {"along b": "over 50", "along a": "over 50", "normal to the ab plane": "over 50"}, "hole_density_of_states_mass_mₑ": 25, "effective_density_of_valence_states_at_300_K_per_cm3": 3.2e+21, "distance_to_the_next_valence_band_of_its_spin_eV": 0.74}, "structure": {"cell": {"a": 7.897, "b": 4.555, "c": 8.506, "beta": 107.98}, "sites": [["K", "1a", 0, 0, 0], ["K", "1e", 0.5, 0.5, 0], ["Ce", "1f", 0, 0.5, 0.5], ["Tb", "1g", 0.5, 0, 0.5], ["Te", "2m", 0.2469, 0, 0.7171], ["Te", "2n", 0.2696, 0.5, 0.2866]], "relaxed_in": "r²SCAN+rVV10", "starting_structure": "a calculated one from the Alexandria database"}, "ground_state": {"method": "r²SCAN+rVV10", "program": "our DFT code", "energy_above_hull_meV_per_atom": 3, "magnetic_order_without_the_4f_moments_of_Tb": "antiferromagnetic", "kind_of_order_is_decided_in_this_method": false}, "notes_on_the_results": {"notes": ["Holes: 3300 mₑ along b, 4200 along a and 43000 normal to the ab plane, with a harmonic mean of 5300. Their density-of-states mass, with all bands and valleys, is 25.3 mₑ. At the edge's own wavevector, the next band of its spin lies 0.74 eV lower. Among the states within 0.1 eV of the edge, that vertical distance is no smaller.", "The gap of these bands, 1.01 eV, is well under HSE06's, 2.04, so their edges may be other states than the real ones, or have other shapes.", "The conduction band may be cerium's 4f, which r²SCAN misplaces.", "The magnetic cell is twice as large as the crystal's primitive cell. That folds the bands, so the next band can be the same one, brought from another wavevector.", "The remaining notes are on the crystal's structure and ground state.", "The magnetic order is undecided, since the lowest states are too close to rank with confidence.", "Beside the open 4f shell of trivalent Ce, the gap in r²SCAN+rVV10 usually opens at the 4f levels, and one of this size was typically a third of HSE06's in our tests."], "on_the_method": {"known_error": "We have no test on magnets or on bands as narrow as its electrons' and holes', whose masses depend strongly on the functional, and whose real carriers often hop as small polarons."}}, "run_times": {"this_property": ["Our DFT code, r²SCAN+rVV10 single point with band energies, 6 runs (16 atoms, 72 k-points, spin-polarised): from 59 s (bands at 1 k-point) to 3.8 min (bands at 265 k-points) on 16 vCPUs, summing to 16 min.", "BoltzTraP2, band interpolation and Boltzmann transport (16 atoms, 14 bands, 493 irreducible k-points): 4 s on 4 vCPUs (AMD EPYC).", "Together these used 4.3 vCPU-hours."]}}